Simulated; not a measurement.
{"step": "Ti(CH3CH(CH2)O)(CH3CH(CH3)O)3* → Ti(CH3CH(CH3)O)3* + CH3CH(CH2)O*", "face": "Ti₅Si₃(0001)", "about": "Part of a network of reactions for the thermal atomic layer deposition of Ti5Si3 on itself. The slab was cut from the crystal at rev-vdW-DF2's lattice (a = 7.444, c = 5.105 Å), and is 7.7 Å thick, with its lowest 53% of atoms held and Si and Ti outermost. In rev-vdW-DF2 it had the lowest surface energy of 13 endings of 3 low-index faces that aren't polar, each in its smallest cell, at chemical potentials midway between those of the film's equilibria with its two neighbouring solids. It's a magnet in rev-vdW-DF2, with up to 0.3 μB on an atom, and the learned potentials that proposed its structures take no spin. In rev-vdW-DF2's tests of this slab with Cl, CO and an adatom, a finer k-mesh than the energies' moved an energy of adsorption by up to 0.005 eV (0.2%), and more held layers by 0.08 eV (3.8%), where the percentages are of those energies' mean size. The moments lie in the slab's held underside, and the calculated crystal has none. They vary by a few μB a cell with the method and the k-mesh, at little cost in energy. r²SCAN+rVV10 would make the clean slab a stronger magnet, and 10 meV an atom lower than without spin, but that state isn't used.", "method": "Plane-wave PAW DFT in our DFT code. rev-vdW-DF2 made the structures and vibrations, from starts that learned potentials proposed, and r²SCAN+rVV10, optB88-vdW and RPBE are single points on those structures. optB88-vdW is close kin to rev-vdW-DF2, so their agreement shows little, and RPBE has no dispersion, so it binds large fragments too weakly. A star marks what is adsorbed. Each fragment is alone in its cell on a clean face, where a film that grows is crowded and rough. Energies are electronic, with no zero-point energy unless they say so. The slab is Ti54Si36, with its lowest 48 atoms held, in a cell of 1.44 nm² by 27.5 Å, with a dipole correction. Its k-mesh is 2×2 shifted for structures and 2×2 shifted for energies, which are extrapolated from a Gaussian smearing of 0.2 eV. Each energy had a search for lower electronic states. rev-vdW-DF2's also tested for a magnet, and the other methods have spin only where it found one. Wavenumbers are with the slab held still, so by the reduced mass the stretch of a bond to one of its atoms is too low, by up to about half where that atom is much the lighter. Reactants and products are each at their lowest found, and apart, from runs that aren't among those timed here. Atoms count as bonded within 1.22 times the sum of their covalent radii plus 0.1 Å, and hollows of different stacking aren't told apart.", "search": "The learned potential PET-MAD began 18 scans and 40 guesses with the bonds half made, and refined the lowest, which it also tried at 24 other places. Another learned potential climbed from 32 copies of the lowest tops. DFT tried 3 of the lowest paths, and a lower one may exist. Moves between sites and conformers are taken to be faster than the step. One calculator jumped between all these structures, which is the likely cause of any warning on its trajectory's energy.", "known_errors": ["Against 15 barriers of small molecules on Ru, Rh, Ir and NiAl, derived from measurements (three are those of functionals that match molecular beams, one of them RPBE), the mean absolute error was 0.41 eV (46% of the mean size) in rev-vdW-DF2, 0.50 (55%) in r²SCAN+rVV10, 0.35 (39%) in optB88-vdW and 0.16 (18%) in RPBE. On average rev-vdW-DF2 put the 7 from the gas 0.56 eV (77%) too low, the 5 splittings on the surface 0.29 eV (31%) too low and the 3 recombinations 0.28 eV (22%) too high. In rev-vdW-DF2, 29 differences between them of over 0.2 eV (0.87 on average) were 58% off, and 86% had the right sign. So rev-vdW-DF2 missed our pass mark (0.2 eV and 25%, with differences under 50% off and 85% right in sign). RPBE met it. Trends between faces are barely tested. No measured case had a halogen, a precursor or a large ligand, or was on Mo or a silicide.", "In all 26 whole reactions that were checked against tabulated enthalpies (of metal halides, carbonyls and RuO₄), all four methods put the way from the gaseous precursor to the film too far uphill, by a mean 1.6 to 1.9 eV a molecule (47% to 57% of the mean size). Their spread doesn't show this error, and how it's shared among the steps is unknown.", "A random 162 steps were searched again on PET-MAD alone, about three times as hard and from another seed. In rev-vdW-DF2 its top was over 0.1 eV lower (about 14% of a typical barrier) in 24, and that much higher in 11. Only 10 of the lower ones were converged saddles that lead to the products, and those were at most 0.5 eV lower.", "As a test of the program alone, VASP made r²SCAN+rVV10 single points on the same structures for 1099 steps of smaller fragments without spin. Its barriers differed from our DFT code's by a mean 0.004 eV (0.6% of their mean size), and by at most 0.03."], "outcome": "The top is a saddle that was converged on DFT's forces, with a negative curvature along its mode. DFT relaxations from its two sides gave the structures before and after it. Those could stop at 0.05 eV/Å, so either may be a shelf and no true minimum.", "top_above_the_reactants_eV": {"rev-vdW-DF2": 0.27, "r²SCAN+rVV10": 0.31, "optB88-vdW": 0.32, "RPBE": -0.02, "range": "0.34 eV, 148% of their mean size (0.05 eV without RPBE)"}, "reaction_energy_eV": {"rev-vdW-DF2": -1.02, "r²SCAN+rVV10": -1.04, "optB88-vdW": -0.9, "RPBE": -1.06, "range": "0.16 eV, 16% of their mean size (0.14 eV without RPBE)", "signs": "agree"}, "rates": {"about": "By transition-state theory, at kT/h over the highest in free energy of the top and the two sides, with no tunnelling, diffusion or count of equivalent paths. Where two fragments meet, a constant is per site, and is to be multiplied by both coverages. The adsorbate's atoms vibrate harmonically on a rigid slab, with imaginary modes and those under 50 cm⁻¹ raised to that, which understates the entropy of what is loosely bound.", "°C": [200, 300, 400], "forward": {"rev-vdW-DF2_zero_point_change_to_the_top_eV": 0.01, "rev-vdW-DF2_prefactor_over_the_top_at_300_°C_per_s": "1.2e+13", "log10_rate_constant_per_s": {"rev-vdW-DF2": [10.0, 10.6, 11.0], "r²SCAN+rVV10": [9.6, 10.3, 10.7], "optB88-vdW": [9.5, 10.2, 10.6], "RPBE": [13.0, 13.1, 13.1], "range": [3.5, 2.9, 2.5], "range_without_RPBE": [0.5, 0.4, 0.4]}}, "backward": {"rev-vdW-DF2_zero_point_change_to_the_top_eV": 0.0, "rev-vdW-DF2_prefactor_over_the_top_at_300_°C_per_s": "2.4e+12", "log10_rate_constant_per_s": {"rev-vdW-DF2": [-1.4, 1.0, 2.7], "r²SCAN+rVV10": [-2.0, 0.5, 2.3], "optB88-vdW": [-0.6, 1.6, 3.2], "RPBE": [1.1, 3.1, 4.5], "range": [3.1, 2.6, 2.2], "range_without_RPBE": [1.4, 1.1, 0.9]}}}, "in_rev-vdW-DF2": {"apart": {"Ti(CH3CH(CH2)O)(CH3CH(CH3)O)3*": "Ti to 1 Si and 3 Ti; C to 3 Ti; H to 1 Ti; C to 1 Ti; O to 1 Ti (×3)", "Ti(CH3CH(CH3)O)3*": "Ti to 3 Si and 4 Ti; O to 1 Ti (×3)", "CH3CH(CH2)O*": "C to 1 Si and 1 Ti; C to 1 Ti; O to 3 Ti"}, "along_the_path": {"before": {"eV_against_the_top_on_the_structures_mesh": -0.23, "parting_Ti1–O11_Å": 2.1, "bonded": "Ti to 2 Si and 4 Ti; C to 3 Ti; H to 1 Ti (×2); C to 1 Ti; O to 1 Ti (×3)"}, "top": {"eV_against_the_top_on_the_structures_mesh": 0.0, "parting_Ti1–O11_Å": 2.7, "bonded": "Ti to 3 Si and 3 Ti; C to 3 Ti; H to 1 Ti (×2); C to 1 Ti; O to 1 Ti (×3)"}, "after": {"eV_against_the_top_on_the_structures_mesh": -0.05, "parting_Ti1–O11_Å": 3.32, "bonded": "Ti to 3 Si and 3 Ti; C to 3 Ti; H to 1 Ti (×2); C to 1 Ti; O to 1 Ti (×3)"}}, "at_the_top": {"bonds_to_the_slab_Å": {"Ti1–Si(s)": [2.8, 3.05, 3.17], "Ti1–Ti(s)": [2.95, 3.07, 3.23], "C2–Ti(s)": [2.35, 2.36, 2.48], "H3–Ti(s)": [2.07], "H4–Ti(s)": [2.07], "C5–Ti(s)": [2.63], "O11–Ti(s)": [1.88], "O22–Ti(s)": [2.01], "O33–Ti(s)": [2.06]}, "own_bonds_Å": {"C2–C5": 1.56, "C5–C7": 1.53, "C5–O11": 1.43, "C12–C16": 1.52, "C16–C18": 1.52, "Ti1–O22": 2.0, "C16–O22": 1.46, "C23–C27": 1.52, "C27–C29": 1.52, "Ti1–O33": 2.0, "C27–O33": 1.46, "C34–C38": 1.52, "C38–C40": 1.52, "Ti1–O44": 1.82, "C38–O44": 1.42}, "bader_charge_e": -1.21, "bader_charges_e": {"Ti1": 1.81, "C2": -0.53, "C5": 0.5, "C7": 0.02, "O11": -1.08, "C12": 0.01, "C16": 0.45, "C18": 0.01, "O22": -1.13, "C23": 0.02, "C27": 0.45, "C29": 0.01, "O33": -1.15, "C34": 0.02, "C38": 0.53, "C40": 0.03, "O44": -1.07}, "work_function_eV": {"clean": 4.54, "with_it": 3.44}, "d_band_centre_of_the_bonded_atoms_when_clean_eV": 0.99, "moment_of_the_cell_μB": {"clean": 1.9, "with_it": 1.39}, "largest_move_of_a_slab_atom_Å": 0.39, "wavenumbers_cm-1": "63i 50 54 60 62 70 81 90 95 113 119 124 127 141 148 152 162 173 214 216 219 223 235 238 249 252 259 275 295 298 306 335 363 375 399 403 416 419 428 450 473 514 528 534 573 609 645 793 800 815 840 865 890 892 901 901 906 909 913 915 969 998 1025 1061 1080 1085 1107 1116 1120 1120 1145 1151 1154 1191 1194 1270 1294 1297 1312 1314 1321 1323 1327 1329 1341 1343 1346 1347 1358 1359 1360 1415 1420 1421 1423 1427 1429 1430 1433 1434 1438 1440 1443 1446 1458 2597 2617 2882 2924 2928 2931 2931 2935 2935 2939 2945 2951 2953 2993 2993 2996 3002 3002 3005 3007 3010 3011 3013 3016 3018 3026 3032", "structure_Å": "Ti1 0.00 0.00 1.75; C2 -2.08 4.17 1.46; H3 -2.95 4.85 1.74; H4 -1.21 4.83 1.75; C5 -2.11 3.04 2.53; H6 -1.20 3.13 3.16; C7 -3.35 3.15 3.41; H8 -3.38 2.37 4.18; H9 -4.25 3.07 2.79; H10 -3.36 4.13 3.91; O11 -2.05 1.75 1.91; C12 -0.06 -3.89 3.47; H13 0.19 -4.69 2.76; H14 -1.15 -3.73 3.43; H15 0.20 -4.23 4.49; C16 0.70 -2.62 3.16; H17 0.52 -1.88 3.96; C18 2.20 -2.86 3.04; H19 2.40 -3.61 2.25; H20 2.73 -1.94 2.78; H21 2.59 -3.24 3.99; O22 0.19 -1.98 1.95; C23 2.00 2.75 3.50; H24 0.92 2.95 3.39; H25 2.54 3.32 2.73; H26 2.32 3.09 4.50; C27 2.28 1.26 3.35; H28 1.68 0.70 4.09; C29 3.75 0.92 3.52; H30 4.36 1.49 2.80; H31 4.07 1.19 4.54; H32 3.94 -0.15 3.37; O33 1.81 0.80 2.05; C34 -2.17 -1.31 4.69; H35 -1.41 -1.89 5.23; H36 -2.43 -1.82 3.75; H37 -3.08 -1.26 5.31; C38 -1.68 0.11 4.39; H39 -2.50 0.64 3.89; C40 -1.25 0.86 5.64; H41 -0.40 0.34 6.13; H42 -0.93 1.88 5.39; H43 -2.08 0.92 6.36; O44 -0.60 0.09 3.47; Ti(s) 0.01 0.18 -1.19; Ti(s) 2.60 1.10 0.16; Ti(s) -0.35 -2.57 0.11; Si(s) -2.08 -0.70 0.01; Si(s) 0.41 2.48 -0.19; Si(s) 1.90 -1.27 -0.27; Ti(s) -2.11 2.11 0.07; Ti(s) -3.61 4.79 -0.23; Ti(s) -0.57 4.81 -0.22"}}, "doubts": ["Some of these results are doubtful; see the notes after them."], "notes_on_the_results": {"doubts": ["Ti(CH3CH(CH2)O)(CH3CH(CH3)O)3* has no spin in r²SCAN+rVV10, which would make the slab a stronger magnet. Its energy includes rev-vdW-DF2's change with spin less the clean slab's, of -0.01 eV.", "Ti(CH3CH(CH2)O)(CH3CH(CH3)O)3* had the program's warning on its electronic state: changed order, unconfirmed state.", "Ti(CH3CH(CH3)O)3* has no spin in r²SCAN+rVV10, which would make the slab a stronger magnet. Its energy includes rev-vdW-DF2's change with spin less the clean slab's, of 0.00 eV.", "Ti(CH3CH(CH3)O)3* had the program's warning on its electronic state: unconfirmed state.", "CH3CH(CH2)O* has no spin in r²SCAN+rVV10, which would make the slab a stronger magnet. Its energy includes rev-vdW-DF2's change with spin less the clean slab's, of -0.02 eV.", "CH3CH(CH2)O* had the program's warning on its electronic state: unconfirmed state.", "The top has no spin in r²SCAN+rVV10, which would make the slab a stronger magnet. Its energy includes rev-vdW-DF2's change with spin less the clean slab's, of -0.02 eV.", "The top had the program's warning on its electronic state: changed order, unconfirmed state."]}, "run_times": ["a search for a fragment's poses with the learned potential PET-MAD (134 atoms): 2,063 s on 16 vCPUs (AMD EPYC).", "a search for a step's saddles with the learned potential PET-MAD (134 atoms): 2,150 s on 16 vCPUs (AMD EPYC).", "rev-vdW-DF2 search for a saddle and its ends in our DFT code, with the learned potential PET-MAD choosing the steps, 2 runs (134 atoms): 2,004 to 3,248 s each on 16 vCPUs (AMD EPYC, Intel Xeon).", "rev-vdW-DF2 relaxation of a slab in our DFT code (90 atoms): 550 s on 16 vCPUs (Intel Xeon).", "rev-vdW-DF2 single point on a slab in our DFT code, with a search for lower electronic states, 5 runs (90 to 134 atoms): 37 to 2,412 s each on 16 vCPUs (AMD EPYC, Intel Xeon).", "r²SCAN+rVV10 single point on a slab in our DFT code, with a search for lower electronic states, 2 runs (90 to 134 atoms): 142 to 287 s each on 16 vCPUs (AMD EPYC, Intel Xeon).", "optB88-vdW single point on a slab in our DFT code, with a search for lower electronic states, 2 runs (90 to 134 atoms): 834 to 941 s each on 16 vCPUs (AMD EPYC).", "RPBE single point on a slab in our DFT code, with a search for lower electronic states, 2 runs (90 to 134 atoms): 937 to 2,523 s each on 16 vCPUs (AMD EPYC, Intel Xeon).", "searches for saddles and their ends with a learned potential, and not DFT (134 atoms): 35 s on one shared H100.", "rev-vdW-DF2 force constants of an adsorbate by finite differences in our DFT code, 8 runs (134 atoms): 1,521 to 3,178 s each on 16 vCPUs (AMD EPYC, Intel Xeon)."]}